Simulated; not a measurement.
{"formula": "GaTaO4", "space_group": "P2/c", "property": "phonon spectrum", "method": {"name": "harmonic phonons by finite displacements in r²SCAN", "program": "The DFT code for the forces and phonopy 4.13 for the interpolation, with our own scripts for the force constants and sums", "known_error": "In our tests of r²SCAN on insulators without moments, the highest optical frequency at Γ, without any longitudinal shift, was typically 1.3% from the measured one (91 crystals) and the entropy at 298 K 1.2% (62), with nine in ten within about 6 and 4%, but one soft polar mode was 30% too low."}, "notes": ["The force constants are from frozen waves at 10 distinct wavevectors, on a superlattice that is at least 13 Å across.", "The LO–TO splitting is from Born charges and ε∞ found by perturbation theory with r²SCAN.", "The sums over the modes are given whether or not the crystal survives to each temperature, and leave out anharmonicity and thermal expansion.", "An instability between the calculated wavevectors could be missed, as could a weak one to a uniform strain.", "The Debye temperature is that of a Debye spectrum with the same mean frequency, and can lie far from the usual one, which rests on the sound waves.", "The dispersion's lines are in the reciprocal axes of the conventional cell, and run from Γ up to the wave that doubles the primitive cell. A point with * is interpolated, which is least sure for the lowest branches, and can make a real mode imaginary. At ζ = 0 the longitudinal modes have their shift for that direction.", "Wavevectors q are in the reciprocal axes of the conventional cell.", "The values leave out spin–orbit coupling.", "The remaining notes are on the crystal's structure and ground state.", "In a wide-gap oxide of Ti, V, Nb, Ta, Mo or W, the gap in r²SCAN is typically 0 to 15% below the measured edge of absorption, by our tests."], "values": {"has_imaginary_modes": false, "highest_frequency_cm-1": 844, "optical_frequencies_at_gamma_cm-1": [116, 132, 164, 193, 208, 224, 224, 231, 231, 251, 265, 283, 324, 331, 345, 352, 367, 382, 419, 449, 477, 481, 491, 517, 523, 543, 591, 627, 635, 662, 726, 776, 841], "frequencies_at_zone_boundary_cm-1": {"q = (0, 1/2, 0)": [67, 71, 121, 122, 144, 172, 199, 210, 211, 216, 239, 248, 257, 267, 329, 330, 335, 343, 384, 405, 406, 415, 432, 454, 466, 508, 528, 538, 589, 596, 642, 675, 708, 725, 810, 840], "q = (1/2, 1/2, 0)": [85, 94, 117, 130, 146, 166, 185, 214, 222, 242, 247, 259, 275, 276, 286, 301, 325, 350, 357, 367, 400, 450, 452, 471, 479, 483, 514, 545, 561, 585, 651, 653, 662, 760, 824, 841], "q = (1/2, 0, 1/2)": [87, 87, 120, 120, 173, 173, 178, 178, 247, 247, 257, 257, 287, 287, 289, 289, 332, 332, 358, 358, 413, 413, 440, 440, 477, 477, 539, 539, 570, 570, 617, 617, 744, 744, 829, 829], "q = (0, 0, 1/2)": [88, 88, 124, 124, 139, 139, 205, 205, 214, 214, 257, 257, 274, 274, 291, 291, 329, 329, 369, 369, 402, 402, 462, 462, 499, 499, 537, 537, 578, 578, 647, 647, 759, 759, 810, 810], "q = (1/2, 0, 0)": [97, 100, 113, 133, 167, 185, 202, 204, 211, 220, 233, 238, 264, 276, 286, 308, 313, 334, 346, 355, 377, 445, 449, 481, 482, 506, 513, 542, 590, 590, 601, 624, 694, 801, 818, 842], "q = (0, 1/2, 1/2)": [100, 100, 140, 140, 164, 164, 200, 200, 219, 219, 254, 254, 270, 270, 291, 291, 361, 361, 385, 385, 421, 421, 456, 456, 466, 466, 524, 524, 597, 597, 632, 632, 746, 746, 818, 818], "q = (1/2, 1/2, 1/2)": [106, 106, 120, 120, 134, 134, 165, 165, 262, 262, 269, 269, 286, 286, 302, 302, 352, 352, 374, 374, 400, 400, 446, 446, 502, 502, 510, 510, 565, 565, 630, 630, 743, 743, 819, 819]}, "dispersion_cm-1": {"(ζ, 0, 0)": {"ζ = 0": [0, 0, 0, 116, 132, 164, 194, 208, 224, 224, 231, 251, 262, 283, 317, 324, 331, 352, 367, 370, 382, 419, 449, 477, 491, 496, 523, 530, 543, 627, 635, 662, 726, 776, 804, 841], "ζ = 1/4*": [58, 65, 109, 119, 133, 180, 199, 199, 209, 229, 237, 240, 270, 293, 304, 311, 330, 334, 347, 356, 387, 446, 448, 466, 491, 505, 532, 534, 542, 588, 645, 661, 685, 799, 803, 843], "ζ = 1/2": [97, 100, 113, 133, 167, 185, 202, 204, 211, 220, 233, 238, 264, 276, 286, 308, 313, 334, 346, 355, 377, 445, 449, 481, 482, 506, 513, 542, 590, 590, 601, 624, 694, 801, 818, 842]}, "(0, ζ, 0)": {"ζ = 0": [0, 0, 0, 116, 132, 164, 193, 208, 224, 225, 231, 231, 251, 265, 324, 331, 345, 352, 363, 382, 405, 419, 449, 481, 491, 515, 517, 523, 591, 619, 635, 662, 708, 726, 809, 841], "ζ = 1/4*": [41, 49, 91, 117, 144, 149, 205, 214, 216, 229, 235, 237, 249, 267, 327, 328, 347, 349, 365, 390, 403, 412, 443, 476, 490, 503, 521, 529, 589, 608, 638, 669, 708, 726, 809, 841], "ζ = 1/2": [67, 71, 121, 122, 144, 172, 199, 210, 211, 216, 239, 248, 257, 267, 329, 330, 335, 343, 384, 405, 406, 415, 432, 454, 466, 508, 528, 538, 589, 596, 642, 675, 708, 725, 810, 840]}, "(0, 0, ζ)": {"ζ = 0": [0, 0, 0, 116, 132, 164, 201, 208, 224, 225, 231, 233, 251, 283, 324, 325, 331, 352, 367, 382, 394, 419, 449, 477, 491, 514, 523, 543, 564, 627, 635, 662, 726, 771, 776, 841], "ζ = 1/4*": [53, 60, 101, 134, 138, 150, 173, 185, 222, 230, 240, 261, 269, 289, 303, 303, 319, 341, 366, 385, 404, 410, 442, 478, 500, 505, 534, 536, 567, 599, 641, 657, 745, 767, 787, 831], "ζ = 1/2": [88, 88, 124, 124, 139, 139, 205, 205, 214, 214, 257, 257, 274, 274, 291, 291, 329, 329, 369, 369, 402, 402, 462, 462, 499, 499, 537, 537, 578, 578, 647, 647, 759, 759, 810, 810]}}, "density_of_states": {"bin_width_cm-1": 50, "percent_of_modes": [0, 5, 9, 7, 9, 11, 9, 7, 7, 7, 8, 4, 5, 2, 3, 2, 5]}, "mean_frequency_cm-1": 388, "mean_frequency_by_element_cm-1": {"Ga": 226, "Ta": 182, "O": 480}, "debye_temperature_of_the_mean_frequency_K": 744, "widest_gap_cm-1": 0, "zero_point_energy_meV_per_atom": 72.2, "vibrational_free_energy_meV_per_atom": {"50 K": 72, "100 K": 71, "200 K": 63, "298 K": 49, "600 K": -30, "1000 K": -190}, "vibrational_entropy_J_per_K_mol_atoms": {"50 K": 0.9, "100 K": 3.7, "200 K": 10.9, "298 K": 17.4, "600 K": 32.1, "1000 K": 44.1}, "isochoric_heat_capacity_J_per_K_mol_atoms": {"50 K": 2.1, "100 K": 6.7, "200 K": 14.2, "298 K": 18.4, "600 K": 22.9, "1000 K": 24.1}, "isochoric_specific_heat_at_298_K_J_per_g_K": 0.351, "mean_on_site_force_constant_N_per_m": {"Ga": 244, "Ta": 531, "O": 248}, "rms_displacement_along_one_axis_at_298_K_Å": {"Ga": 0.062, "Ta": 0.055, "O": 0.069}, "rms_displacement_along_one_axis_at_0_K_Å": {"Ga": 0.036, "Ta": 0.026, "O": 0.051}, "rms_displacement_by_axis_at_298_K_Å": {"Ga": {"a": 0.062, "b": 0.065, "c": 0.059}, "Ta": {"a": 0.056, "b": 0.055, "c": 0.052}, "O": {"a": 0.069, "b": 0.07, "c": 0.067}}}, "structure": {"cell": {"a": 4.595, "b": 5.574, "c": 4.966, "beta": 90.53}, "sites": [["Ga", "2e", 0, 0.1617, 0.25], ["Ta", "2f", 0.5, 0.6797, 0.25], ["O", "4g", 0.229, 0.1139, 0.9207], ["O", "4g", 0.2718, 0.386, 0.4194]], "relaxed_in": "r²SCAN", "starting_structure": "a calculated one from the Materials Cloud three-dimensional crystals database, as copied in the data set Massive Atomic Diversity"}, "ground_state": {"method": "r²SCAN", "program": "dft", "energy_above_hull_meV_per_atom": 0, "magnetic_order": "none"}, "notes_on_the_results": {"notes": ["The optical frequencies at Γ are without the shift of the longitudinal modes, which takes none above the highest.", "The zone's boundary is listed only where a wave doubles the cell. The softest mode there has 75% of its kinetic energy on Ta and 19% on Ga, and moves the atoms mostly along a. Ta moves furthest.", "The spectrum has no gap wider than 6 cm⁻¹."]}, "run_times": {"this_property": ["r²SCAN single point, 85 runs: from 12 s (12 atoms, 96 k-points) to 65 s (24 atoms, 48 k-points) on 4 vCPUs, summing to 61 min.", "r²SCAN single point, 37 runs (48 atoms, 24 k-points): 23 s to 1.8 min each on 16 vCPUs, summing to 22 min.", "r²SCAN DFPT permittivity and Born charges with their ground state (12 atoms, 72 k-points, 288-point k-mesh for the field's response in a reduced basis): 48 s on 16 vCPUs (AMD EPYC).", "phonopy, phonon spectrum and thermal properties from given force constants (12 atoms): 9 s on 4 vCPUs (Intel Xeon).", "phonopy, phonon density of states from given force constants (12 atoms): 4 s on 4 vCPUs (Intel Xeon).", "phonopy, phonon dispersion from given force constants (12 atoms): 2 s on 4 vCPUs (Intel Xeon).", "Together these used 10 vCPU-hours."]}}